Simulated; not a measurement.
{"subject": "Diffusion of one W adatom on Mo(110) with Si in a quarter of its top layer", "series": ["Adatoms on Mo(110) with Si in a quarter of its top layer, in which the adatom changes", "W adatoms on Mo(110), with a solute in a quarter of its top layer, in which the solute changes"], "substrate": "The cell has Mo₆₀Si₄ and one adatom, in 10.89 × 10.89 Å at 109°, and is 22.2 Å high. It was cut from the bcc crystal (a = 3.143 Å in r²SCAN+rVV10), with close-packed rows along x, and its lowest 32 atoms are held. The added element's arrangement is a chosen model, p(2×2), and wasn't compared with others, such as mixed, clustered or misfitted ones. The clean slab was relaxed in each semilocal method, also from one random shake, which found nothing lower by over 0.02 eV. No other reconstruction was tried, whatever the real face does.", "method": {"r²SCAN+rVV10": "Plane-wave PAW in the DFT code, with a cutoff of 450 eV (the middle of a smooth one), 3 × 3 k-points centred on Γ, Gaussian smearing of 0.15 eV extrapolated to zero, and a dipole correction. Spin is collinear, with a free moment. Each site and saddle is converged to 0.03 eV/Å on DFT's own forces, and each saddle's DFT curvature along its path is negative or nearly zero, unless a doubt says otherwise. Forces had an SCF tolerance of 1e-6 eV an atom, which is looser than the default. Each energy had the default, and the program's search for lower electronic states.", "PBEsol": "Converged in the same way at its own lattice constant (-0.4%), with a cutoff of 420 eV. Its points began at r²SCAN+rVV10's, and it had no search of its own for other sites or paths.", "RPBE": "Converged in the same way at its own lattice constant (+1.0%), with a cutoff of 420 eV. Its points began at r²SCAN+rVV10's, and it had no search of its own for other sites or paths.", "search": "The learned potential PET-MAD-S v1.6.0 and then PET-OMAD-S v1.0.0, corrected to this case's 27 r²SCAN+rVV10 points, proposed the structures. From 14 unlike places it found 2 sites and traced 5 paths between sites, and 5 exchanges with one surface atom, of which DFT followed the lowest if it came within about 0.6 eV of the hops. Every energy here is DFT's, but which sites a saddle joins, and the stability of each point in other directions, rest on that corrected potential.", "left_out": "The energies have no zero-point or thermal part, and no spin–orbit coupling. The cell is neutral, and the surface has no defects but those named."}, "known_errors": ["No measurement on a strained, capped, alloyed or partly covered metal was compared. Against 87 measured barriers on flat faces, mostly of metals, r²SCAN+rVV10's median error is 26% (0.08 eV), more often too high than too low, which misses our mark of 20%. Between cases that share an adatom or a substrate and differ by over 0.1 eV, it has the right order in 169 of 186 pairs, with a mean error of 47% of the mean difference. The measurements have errors too, and those of different laboratories sometimes differ severalfold. On the 67 that all three have, the median errors are 25% in r²SCAN+rVV10, 26% in PBEsol and 19% in RPBE.", "Against 26 measured adsorption energies of metal atoms, nearly all on metals, r²SCAN+rVV10's median error is 26% (0.53 eV; always guessing the measured median gives 15%), and it binds too strongly in 21. That misses our mark of 10%.", "A harder search from other starts, begun on another potential, was made for 24 random cases of this sort. It changed none of 31 barriers by over 0.03 eV, and 2 more had a value in only one of the searches. Rearranged structures are only met by chance, and it met one over 0.1 eV below the usual search's lowest in 1 of those cases. In one its lowest site was 1.6 eV (20%) higher.", "In 15 random cases on flat metals, two more layers with a finer k-mesh and more vacuum changed barriers by a mean of 0.01 eV (2% of their mean size) and at most 0.03 eV, and adsorption energies by a mean of 0.04 eV (1% or less of their mean size) and at most 0.14 eV. In 1 case the larger cell gave no barrier. In one more the two cells' lowest sites were unlike structures, 2.8 eV apart.", "In 11 random cases on flat metals, a wider cell changed barriers by a mean of 0.01 eV (3% of their mean size) and at most 0.07 eV, and adsorption energies by a mean of 0.04 eV (1% of their mean size) and at most 0.11 eV. In one more the two cells' lowest sites were unlike structures, 1.1 eV apart."], "meanings": "An adsorption energy is from the clean slab and the free atom, and is negative where the atom binds. A barrier for hopping is the highest saddle on the lowest route that was found from the adatom's lowest site to a copy of it, less that site's energy. A structure counts as rearranged, and not as a site, if an atom of the slab has left its place, or if the adatom lies over 2 Å below where it would touch the slab from above (by covalent radii). In an exchange the adatom takes a surface atom's place, and that atom becomes the adatom. Its barrier also counts from the lowest site.", "energies_eV": {"barrier for hopping, in the easiest direction": {"r²SCAN+rVV10": 1.103, "PBEsol": 1.047, "RPBE": 0.974}, "barrier for exchange with a surface atom": {"r²SCAN+rVV10": 0.768, "PBEsol": 0.74, "RPBE": 0.676}, "adsorption energy": {"r²SCAN+rVV10": -6.072, "PBEsol": -6.942, "RPBE": -5.676}, "energy after an exchange, from the adatom's lowest site": {"r²SCAN+rVV10": -1.588}}, "agreement_between_methods": ["The barrier for hopping spans 0.129 eV among these 3 methods, or 12% of their mean size.", "The adsorption energy spans 1.266 eV among these 3 methods, or 20% of their mean size.", "Of the easiest hop and exchange, exchange is lower in r²SCAN+rVV10, PBEsol and RPBE.", "They agree on the sign of each energy that more than one of them gives."], "rates_per_second": {"about": "At 25, 100, 250 and 400 °C, for crossing one copy of that saddle from the site that its barrier counts from, by transition-state theory with no tunnelling or recrossing. Every method takes r²SCAN+rVV10's prefactors, which treat the adatom alone, on a held slab, as a quantum harmonic oscillator. The prefactors haven't been checked against measurements, and an error of 0.1 eV in a barrier changes a rate 49-fold at 25 °C and 5.6-fold at 400 °C.", "hopping, in the easiest direction": {"prefactor": "3.2e12, 3.2e12, 3.2e12, 3.2e12 (from vibrations of 2.8, 3.9 and 4.6 THz at the site, and 3.0 and 5.2 THz across the saddle)", "r²SCAN+rVV10": "7.2e-7, 4.0e-3, 7.5e1, 1.7e4", "PBEsol": "6.4e-6, 2.3e-2, 2.6e2, 4.6e4", "RPBE": "1.1e-4, 2.2e-1, 1.3e3, 1.6e5", "fastest_over_slowest": "1.5e2, 55, 17, 9.2"}, "exchange with a surface atom": {"prefactor": "3.2e12, 3.2e12, 3.2e12, 3.2e12 (assumed to be that for hopping in the easiest direction, so these rates may be tenfold off or more)", "r²SCAN+rVV10": "3.3e-1, 1.3e2, 1.3e5, 5.6e6", "PBEsol": "9.9e-1, 3.2e2, 2.4e5, 9.1e6", "RPBE": "1.2e1, 2.4e3, 9.7e5, 2.8e7", "fastest_over_slowest": "36, 17, 7.7, 4.9"}}, "routes_in_r²SCAN+rVV10": {"barrier for hopping, in the easiest direction": "Routes of this height span the whole plane. On the corrected potential one of them has 2 moves, of 3.0 and 2.5 Å, and advances by (1.8, -5.1) Å.", "barrier for exchange with a surface atom": "On the corrected potential the Si atom that is pushed out ends 3.1 Å from where the adatom was."}, "sites_and_saddles_in_r²SCAN+rVV10": {"lowest site": {"place": "a long bridge (the lattice's own site)", "nearest_neighbours_A": "1 Si at 2.40, 1 Mo at 2.42, 2 Mo at 2.55", "height_over_the_clean_slab's_outermost_atom_A": 1.42, "most_displaced_atom_of_the_slab": "Si, by 0.36 Å", "adatom's_Bader_charge_e": -0.31, "adatom's_Hirshfeld_moment_muB": 0.0, "change_in_the_work_function_eV": -0.27, "atoms_around_the_adatom_A": "W 0.00 0.00 0.00; Si -1.08 -1.53 -1.50; Mo 1.13 1.60 -1.43; Mo -1.71 1.30 -1.38; Mo 1.79 -1.18 -1.38; Mo 0.03 0.04 -3.55; Mo 0.05 -3.91 -1.47; Mo -3.70 -1.26 -1.47"}, "saddle of the hop": {"energy_over_the_lowest_site_eV": 1.103, "place": "a short bridge", "nearest_neighbours_A": "1 Mo at 2.33, 1 Mo at 2.34", "height_over_the_clean_slab's_outermost_atom_A": 1.79, "most_displaced_atom_of_the_slab": "Mo, by 0.20 Å", "adatom's_Bader_charge_e": -0.09, "adatom's_Hirshfeld_moment_muB": 0.26, "cell's_moment_muB": 0.26, "change_in_the_work_function_eV": -0.32, "adatom's_rough_share_of_the_motion_along_the_path": 0.91, "atoms_around_the_adatom_A": "W 0.00 0.00 0.00; Mo 0.28 -1.38 -1.86; Mo -0.58 1.43 -1.76; Si 2.12 1.41 -1.77; Mo -2.35 -1.10 -1.73; Mo 2.99 -1.16 -1.79; Si -3.34 1.44 -1.78; Mo 1.21 0.11 -3.96"}, "saddle of the exchange": {"energy_over_the_lowest_site_eV": 0.768, "nearest_neighbours_A": "1 Si at 2.41, 1 Mo at 2.48, 2 Mo at 2.52", "height_over_the_clean_slab's_outermost_atom_A": 0.97, "most_displaced_atom_of_the_slab": "Si, by 1.37 Å, with its neighbours 1 W at 2.41, 1 Mo at 2.42, 2 Mo at 2.48 Å", "adatom's_Bader_charge_e": -0.23, "adatom's_Hirshfeld_moment_muB": 0.49, "cell's_moment_muB": 0.61, "change_in_the_work_function_eV": 0.03, "adatom's_rough_share_of_the_motion_along_the_path": 0.54, "atoms_around_the_adatom_A": "W 0.00 0.00 0.00; Si 1.38 1.95 -0.28; Mo -1.31 -1.85 -1.01; Mo -2.11 0.94 -1.00; Mo 1.59 -1.68 -1.00; Mo -0.21 -0.29 -3.04; Mo -0.27 3.66 -0.99; Mo 3.54 0.97 -0.99; Mo 2.48 -0.25 -3.11; Mo -1.06 2.25 -3.11; Mo 1.62 2.29 -3.09"}, "end of the exchange": {"energy_over_the_lowest_site_eV": -1.588, "nearest_neighbours_A": "1 Si at 2.41, 1 Mo at 2.63, 1 Mo at 2.70, 2 Mo at 2.72, 2 Mo at 2.77, 2 Mo at 3.06, 1 Mo at 3.10", "height_over_the_clean_slab's_outermost_atom_A": -0.02, "most_displaced_atom_of_the_slab": "Si, by 2.34 Å, with its neighbours 1 W at 2.41, 1 Mo at 2.43, 2 Mo at 2.78 Å", "place": "in the place of the atom that it pushed out", "adatom's_Bader_charge_e": -0.17, "adatom's_Hirshfeld_moment_muB": 0.0, "change_in_the_work_function_eV": 0.15, "atoms_around_the_adatom_A": "W 0.00 0.00 0.00; Si 0.97 1.37 1.74; Mo -0.87 -1.23 -2.15; Mo 0.96 1.35 -2.13; Mo -2.72 0.06 -0.03; Mo 0.97 -2.54 -0.03; Mo -0.84 2.64 0.05; Mo 2.77 0.09 0.05; Mo 1.84 -1.21 -2.13; Mo -1.75 1.33 -2.13; Mo -1.79 -2.53 -0.05; Mo 1.95 2.76 0.01"}, "other site 1": {"energy_over_the_lowest_site_eV": 0.305, "place": "0.3 Å from a long bridge (the lattice's own site)", "nearest_neighbours_A": "2 Mo at 2.36", "height_over_the_clean_slab's_outermost_atom_A": 1.71, "most_displaced_atom_of_the_slab": "Mo, by 0.10 Å", "adatom's_Bader_charge_e": -0.15, "adatom's_Hirshfeld_moment_muB": 0.0, "change_in_the_work_function_eV": -0.39, "atoms_around_the_adatom_A": "W 0.00 0.00 0.00; Mo -0.66 -1.50 -1.70; Mo 1.19 1.12 -1.70; Si -1.60 1.13 -1.63; Mo 2.09 -1.48 -1.68; Mo 0.23 -0.16 -3.88; Mo -3.39 -1.47 -1.77; Mo 0.26 3.69 -1.77"}}, "clean_surface": {"work_function_eV": {"r²SCAN+rVV10": 4.55, "PBEsol": 4.55, "RPBE": 4.28}, "top_layer's_d_band_centre_from_the_Fermi_level_eV": {"r²SCAN+rVV10": {"Mo": -0.2}}}, "free_atom": {"moment_muB": {"r²SCAN+rVV10": 6.0, "PBEsol": 6.0, "RPBE": 6.0}, "note": "Each is that method's lowest state, while the real atom has 4 unpaired electrons (by ASE's table)."}, "run_times": ["r²SCAN+rVV10 relaxation of a bulk metal in the DFT code (1 atoms): 9 s on 8 vCPUs (AMD EPYC).", "r²SCAN+rVV10 relaxation of a clean slab (64 atoms): 413 s on 16 vCPUs (AMD EPYC).", "search for sites and paths on the learned potential PET-MAD-S v1.6.0 (65 atoms): 658 s on 8 vCPUs (AMD EPYC).", "r²SCAN+rVV10 single points that steer the search in the DFT code, 6 runs (65 atoms): 194 to 461 s each on 16 vCPUs (AMD EPYC, AMD EPYC 9755, Intel Xeon 6975P-C).", "search for sites and paths on the learned potential PET-OMAD-S v1.0.0, corrected to the DFT points so far, 2 runs (65 atoms): 215 to 313 s each on 8 vCPUs (AMD EPYC, Intel Xeon).", "r²SCAN+rVV10 points that settle a minimum, and its search for lower states, in the DFT code, 3 runs (65 atoms): 526 to 1,278 s each on 16 vCPUs (AMD EPYC, Intel Xeon).", "r²SCAN+rVV10 points that settle a saddle, and its search for lower states, in the DFT code, 2 runs (65 atoms): 988 to 1,197 s each on 16 vCPUs (Intel Xeon, Intel Xeon 6975P-C).", "r²SCAN+rVV10 single point of a clean slab, with the search for lower states, in the DFT code (64 atoms): 351 s on 16 vCPUs (AMD EPYC).", "r²SCAN+rVV10 states of a free atom in the DFT code (1 atoms): 31 s on 8 vCPUs (AMD EPYC).", "r²SCAN+rVV10 single points for the adatom's vibrations in the DFT code, 2 runs (65 atoms): 358 to 682 s each on 16 vCPUs (AMD EPYC, Intel Xeon 6975P-C).", "PBEsol relaxation of a bulk metal in the DFT code (1 atoms): 7 s on 8 vCPUs (AMD EPYC).", "PBEsol relaxation of a clean slab, 2 runs (64 atoms): 28 to 189 s each on 16 vCPUs (AMD EPYC).", "PBEsol single point of a clean slab, with the search for lower states, in the DFT code (64 atoms): 167 s on 16 vCPUs (AMD EPYC).", "PBEsol states of a free atom in the DFT code (1 atoms): 13 s on 8 vCPUs (AMD EPYC).", "PBEsol points that settle a minimum, and its search for lower states, in the DFT code, 2 runs (65 atoms): 664 to 772 s each on 16 vCPUs (Intel Xeon).", "PBEsol points that settle a saddle, and its search for lower states, in the DFT code, 2 runs (65 atoms): 553 to 726 s each on 16 vCPUs (AMD EPYC 9755, Intel Xeon 6975P-C).", "RPBE relaxation of a bulk metal in the DFT code (1 atoms): 7 s on 8 vCPUs (AMD EPYC).", "RPBE relaxation of a clean slab, 2 runs (64 atoms): 25 to 212 s each on 16 vCPUs (AMD EPYC).", "RPBE single point of a clean slab, with the search for lower states, in the DFT code (64 atoms): 278 s on 16 vCPUs (AMD EPYC).", "RPBE states of a free atom in the DFT code (1 atoms): 13 s on 8 vCPUs (AMD EPYC).", "RPBE points that settle a minimum, and its search for lower states, in the DFT code, 2 runs (65 atoms): 329 to 860 s each on 16 vCPUs (AMD EPYC, Intel Xeon Platinum 8488C).", "RPBE points that settle a saddle, and its search for lower states, in the DFT code, 2 runs (65 atoms): 438 to 533 s each on 16 vCPUs (AMD EPYC)."]}